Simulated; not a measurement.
{"series": "A film of a wurtzite-type crystal (0001), 6 cation planes thick, at the polar bulk's lattice, between Mo(110) electrodes", "what_changes": "the film", "about": "These values are gathered from the members' own records, and the series may have further members that aren't given here. A pair of members is compared in the methods that have both. The methods disagree on it if two put it in opposite orders, each by more than any stated margin, and it's otherwise too close to tell if one is within that margin. Signs are counted likewise. A percentage is null where the mean size is within the margin. Agreement between methods doesn't show that they're right.", "quantities": [{"quantity": "the electron barrier at the top electrode, with the polarisation pointing towards it, with HSE06's band edges, in eV", "methods_and_checks": ["Each is a shorted, periodic stack at 0 K, relaxed in r²SCAN+rVV10 in VASP from one domain, with interfaces that the learned potential PET-MAD proposed. The other methods are single points on that structure. The electrodes are strained onto the film, by amounts and in cells that can differ between members. An alloy is one ordered arrangement. A stack with an electrode of pure Fe, Co or Ni has collinear spin, and any other has no spin, even if it's magnetic. A barrier is the distance from the Fermi level to the film's band edge, extrapolated to its outermost cations along the straight line of the electrostatic potential at its middle's atoms, whose slope is the field. In a polar (001) fluorite that line is fitted with a tail from each face, which falls to 31% a plane, so its field is the one that the middle would have without the faces' distortions. The values with HSE06's edges are r²SCAN+rVV10's, moved by HSE06's shift of the edge in the film's bulk, so for one bulk their changes are r²SCAN+rVV10's own. These ideal interfaces miss our marks against measured ones, which are rough, oxidised and full of defects. Our 52 barriers with HSE06's edges are a mean of 0.6 eV (28%) off, counting three that we couldn't calculate as wholly wrong, and their changes between electrodes 0.47 eV (94%), with 71% of signs right. In GaN the Fermi level always came out too near the valence band, by up to 1.2 eV. In our own tests, HSE06 in the whole stack differed from its edges alone by a mean of 0.15 eV, and by up to 0.7 (25%). An electrode twice as thick moved two stacks' barriers by up to 0.07 eV (3%), and Quantum ESPRESSO matched VASP's PBEsol barriers to a mean of 0.01 eV (under 1%). Faces of nearly the same energy can have very different barriers, and the search can miss a lower one. Between HfO₂, Hf₀.₅Zr₀.₅O₂ and ZrO₂ on one electrode, beyond the usual shift between those films, 30% of the barriers differed by over 0.25 eV (14% of their mean), and the worst by 2.5 eV, which can reverse the change on switching. So such a difference may come from the face that was found, and not from the film or electrode."], "members": [{"member": "AlN", "note": "Its cell has 42 Å², with an electrode strained by up to 1%. It has doubts on the k-mesh.", "HSE06's edges on r²SCAN+rVV10's line-up": 3.02}, {"member": "Al₀.₆₇Sc₀.₃₃N", "note": "Its cell has 83 Å², with an electrode strained by up to 4%. It has doubts on its thinness.", "HSE06's edges on r²SCAN+rVV10's line-up": 1.76}]}, {"quantity": "the electron barrier at the top electrode, with the polarisation pointing towards it, in eV", "methods_and_checks": ["Each is a shorted, periodic stack at 0 K, relaxed in r²SCAN+rVV10 in VASP from one domain, with interfaces that the learned potential PET-MAD proposed. The other methods are single points on that structure. The electrodes are strained onto the film, by amounts and in cells that can differ between members. An alloy is one ordered arrangement. A stack with an electrode of pure Fe, Co or Ni has collinear spin, and any other has no spin, even if it's magnetic. A barrier is the distance from the Fermi level to the film's band edge, extrapolated to its outermost cations along the straight line of the electrostatic potential at its middle's atoms, whose slope is the field. In a polar (001) fluorite that line is fitted with a tail from each face, which falls to 31% a plane, so its field is the one that the middle would have without the faces' distortions. These ideal interfaces miss our marks against measured ones, which are rough, oxidised and full of defects. Our 52 barriers with HSE06's edges are a mean of 0.6 eV (28%) off, counting three that we couldn't calculate as wholly wrong, and their changes between electrodes 0.47 eV (94%), with 71% of signs right. In GaN the Fermi level always came out too near the valence band, by up to 1.2 eV. In our own tests, HSE06 in the whole stack differed from its edges alone by a mean of 0.15 eV, and by up to 0.7 (25%). An electrode twice as thick moved two stacks' barriers by up to 0.07 eV (3%), and Quantum ESPRESSO matched VASP's PBEsol barriers to a mean of 0.01 eV (under 1%). Faces of nearly the same energy can have very different barriers, and the search can miss a lower one. Between HfO₂, Hf₀.₅Zr₀.₅O₂ and ZrO₂ on one electrode, beyond the usual shift between those films, 30% of the barriers differed by over 0.25 eV (14% of their mean), and the worst by 2.5 eV, which can reverse the change on switching. So such a difference may come from the face that was found, and not from the film or electrode."], "members": [{"member": "AlN", "note": "Its cell has 42 Å², with an electrode strained by up to 1%. It has doubts on the k-mesh.", "r²SCAN+rVV10": 2.92, "PBEsol": 2.45, "LDA": 2.54, "RPBE": 2.54, "TASK": 3.7}, {"member": "Al₀.₆₇Sc₀.₃₃N", "note": "Its cell has 83 Å², with an electrode strained by up to 4%. It has doubts on its thinness.", "r²SCAN+rVV10": 1.42, "PBEsol": 1.15, "LDA": 1.1, "RPBE": 1.26, "TASK": 1.78}], "agreement": {"margin": 0.05, "all methods": {"on_each_member's_sign": {"agree": 2, "disagree": 0}, "on_each_pair's_order": {"agree": 1, "disagree": 0}}, "PBEsol against r²SCAN+rVV10": {"on_each_member's_sign": {"agree": 2, "disagree": 0}, "on_each_pair's_order": {"agree": 1, "disagree": 0}, "mean_difference": -0.37, "mean_absolute_difference_as_percent_of_the_mean_size": 17.1, "mean_absolute_difference_in_changes_between_members_as_percent_of_their_mean_size": 13.3}, "LDA against r²SCAN+rVV10": {"on_each_member's_sign": {"agree": 2, "disagree": 0}, "on_each_pair's_order": {"agree": 1, "disagree": 0}, "mean_difference": -0.35, "mean_absolute_difference_as_percent_of_the_mean_size": 16.1, "mean_absolute_difference_in_changes_between_members_as_percent_of_their_mean_size": 4.0}, "RPBE against r²SCAN+rVV10": {"on_each_member's_sign": {"agree": 2, "disagree": 0}, "on_each_pair's_order": {"agree": 1, "disagree": 0}, "mean_difference": -0.27, "mean_absolute_difference_as_percent_of_the_mean_size": 12.4, "mean_absolute_difference_in_changes_between_members_as_percent_of_their_mean_size": 14.7}, "TASK against r²SCAN+rVV10": {"on_each_member's_sign": {"agree": 2, "disagree": 0}, "on_each_pair's_order": {"agree": 1, "disagree": 0}, "mean_difference": 0.57, "mean_absolute_difference_as_percent_of_the_mean_size": 26.3, "mean_absolute_difference_in_changes_between_members_as_percent_of_their_mean_size": 28.0}}}, {"quantity": "the electron barrier at the top electrode, with the polarisation pointing away from it, with HSE06's band edges, in eV", "methods_and_checks": ["Each is a shorted, periodic stack at 0 K, relaxed in r²SCAN+rVV10 in VASP from one domain, with interfaces that the learned potential PET-MAD proposed. The other methods are single points on that structure. The electrodes are strained onto the film, by amounts and in cells that can differ between members. An alloy is one ordered arrangement. A stack with an electrode of pure Fe, Co or Ni has collinear spin, and any other has no spin, even if it's magnetic. A barrier is the distance from the Fermi level to the film's band edge, extrapolated to its outermost cations along the straight line of the electrostatic potential at its middle's atoms, whose slope is the field. In a polar (001) fluorite that line is fitted with a tail from each face, which falls to 31% a plane, so its field is the one that the middle would have without the faces' distortions. The values with HSE06's edges are r²SCAN+rVV10's, moved by HSE06's shift of the edge in the film's bulk, so for one bulk their changes are r²SCAN+rVV10's own. These ideal interfaces miss our marks against measured ones, which are rough, oxidised and full of defects. Our 52 barriers with HSE06's edges are a mean of 0.6 eV (28%) off, counting three that we couldn't calculate as wholly wrong, and their changes between electrodes 0.47 eV (94%), with 71% of signs right. In GaN the Fermi level always came out too near the valence band, by up to 1.2 eV. In our own tests, HSE06 in the whole stack differed from its edges alone by a mean of 0.15 eV, and by up to 0.7 (25%). An electrode twice as thick moved two stacks' barriers by up to 0.07 eV (3%), and Quantum ESPRESSO matched VASP's PBEsol barriers to a mean of 0.01 eV (under 1%). Faces of nearly the same energy can have very different barriers, and the search can miss a lower one. Between HfO₂, Hf₀.₅Zr₀.₅O₂ and ZrO₂ on one electrode, beyond the usual shift between those films, 30% of the barriers differed by over 0.25 eV (14% of their mean), and the worst by 2.5 eV, which can reverse the change on switching. So such a difference may come from the face that was found, and not from the film or electrode."], "members": [{"member": "AlN", "note": "Its cell has 42 Å², with an electrode strained by up to 1%. It has doubts on the k-mesh.", "HSE06's edges on r²SCAN+rVV10's line-up": 2.37}, {"member": "Al₀.₆₇Sc₀.₃₃N", "note": "Its cell has 83 Å², with an electrode strained by up to 4%. It has doubts on its thinness.", "HSE06's edges on r²SCAN+rVV10's line-up": 1.25}]}, {"quantity": "the electron barrier at the top electrode, with the polarisation pointing away from it, in eV", "methods_and_checks": ["Each is a shorted, periodic stack at 0 K, relaxed in r²SCAN+rVV10 in VASP from one domain, with interfaces that the learned potential PET-MAD proposed. The other methods are single points on that structure. The electrodes are strained onto the film, by amounts and in cells that can differ between members. An alloy is one ordered arrangement. A stack with an electrode of pure Fe, Co or Ni has collinear spin, and any other has no spin, even if it's magnetic. A barrier is the distance from the Fermi level to the film's band edge, extrapolated to its outermost cations along the straight line of the electrostatic potential at its middle's atoms, whose slope is the field. In a polar (001) fluorite that line is fitted with a tail from each face, which falls to 31% a plane, so its field is the one that the middle would have without the faces' distortions. These ideal interfaces miss our marks against measured ones, which are rough, oxidised and full of defects. Our 52 barriers with HSE06's edges are a mean of 0.6 eV (28%) off, counting three that we couldn't calculate as wholly wrong, and their changes between electrodes 0.47 eV (94%), with 71% of signs right. In GaN the Fermi level always came out too near the valence band, by up to 1.2 eV. In our own tests, HSE06 in the whole stack differed from its edges alone by a mean of 0.15 eV, and by up to 0.7 (25%). An electrode twice as thick moved two stacks' barriers by up to 0.07 eV (3%), and Quantum ESPRESSO matched VASP's PBEsol barriers to a mean of 0.01 eV (under 1%). Faces of nearly the same energy can have very different barriers, and the search can miss a lower one. Between HfO₂, Hf₀.₅Zr₀.₅O₂ and ZrO₂ on one electrode, beyond the usual shift between those films, 30% of the barriers differed by over 0.25 eV (14% of their mean), and the worst by 2.5 eV, which can reverse the change on switching. So such a difference may come from the face that was found, and not from the film or electrode."], "members": [{"member": "AlN", "note": "Its cell has 42 Å², with an electrode strained by up to 1%. It has doubts on the k-mesh.", "r²SCAN+rVV10": 2.28, "PBEsol": 1.85, "LDA": 1.95, "RPBE": 1.92, "TASK": 3.03}, {"member": "Al₀.₆₇Sc₀.₃₃N", "note": "Its cell has 83 Å², with an electrode strained by up to 4%. It has doubts on its thinness.", "r²SCAN+rVV10": 0.91, "PBEsol": 0.68, "LDA": 0.65, "RPBE": 0.78, "TASK": 1.24}], "agreement": {"margin": 0.05, "all methods": {"on_each_member's_sign": {"agree": 2, "disagree": 0}, "on_each_pair's_order": {"agree": 1, "disagree": 0}}, "PBEsol against r²SCAN+rVV10": {"on_each_member's_sign": {"agree": 2, "disagree": 0}, "on_each_pair's_order": {"agree": 1, "disagree": 0}, "mean_difference": -0.33, "mean_absolute_difference_as_percent_of_the_mean_size": 20.7, "mean_absolute_difference_in_changes_between_members_as_percent_of_their_mean_size": 14.6}, "LDA against r²SCAN+rVV10": {"on_each_member's_sign": {"agree": 2, "disagree": 0}, "on_each_pair's_order": {"agree": 1, "disagree": 0}, "mean_difference": -0.295, "mean_absolute_difference_as_percent_of_the_mean_size": 18.5, "mean_absolute_difference_in_changes_between_members_as_percent_of_their_mean_size": 5.1}, "RPBE against r²SCAN+rVV10": {"on_each_member's_sign": {"agree": 2, "disagree": 0}, "on_each_pair's_order": {"agree": 1, "disagree": 0}, "mean_difference": -0.245, "mean_absolute_difference_as_percent_of_the_mean_size": 15.4, "mean_absolute_difference_in_changes_between_members_as_percent_of_their_mean_size": 16.8}, "TASK against r²SCAN+rVV10": {"on_each_member's_sign": {"agree": 2, "disagree": 0}, "on_each_pair's_order": {"agree": 1, "disagree": 0}, "mean_difference": 0.54, "mean_absolute_difference_as_percent_of_the_mean_size": 33.9, "mean_absolute_difference_in_changes_between_members_as_percent_of_their_mean_size": 30.7}}}, {"quantity": "the upward polarisation in the film's middle, as a share of the bulk's at the same strain, after relaxing from the upward state", "methods_and_checks": ["Each is a shorted, periodic stack at 0 K, relaxed in r²SCAN+rVV10 in VASP from one domain, with interfaces that the learned potential PET-MAD proposed. The other methods are single points on that structure. The electrodes are strained onto the film, by amounts and in cells that can differ between members. An alloy is one ordered arrangement. A stack with an electrode of pure Fe, Co or Ni has collinear spin, and any other has no spin, even if it's magnetic. The barriers' changes on switching also miss our mark. Eight are a mean of 0.7 eV (130%) from measured ones, which is worse than guessing no change. SrRuO₃'s screening length on BaTiO₃ is 2.1 and 3.4 times two measured ones. An electrode twice as thick moved two stacks' changes by 0.05 eV (14 and 10%). Faces of nearly the same energy can have very different barriers, and the search can miss a lower one. Between HfO₂, Hf₀.₅Zr₀.₅O₂ and ZrO₂ on one electrode, beyond the usual shift between those films, 30% of the barriers differed by over 0.25 eV (14% of their mean), and the worst by 2.5 eV, which can reverse the change on switching. So such a difference may come from the face that was found, and not from the film or electrode."], "members": [{"member": "AlN", "note": "Its cell has 42 Å², with an electrode strained by up to 1%. It has doubts on the k-mesh.", "r²SCAN+rVV10": 1.02}, {"member": "Al₀.₆₇Sc₀.₃₃N", "note": "Its cell has 83 Å², with an electrode strained by up to 4%. It has doubts on its thinness.", "r²SCAN+rVV10": 1.03}]}, {"quantity": "the top electrode's electron barrier with the polarisation pointing away from it, less that with it pointing towards it, in eV", "methods_and_checks": ["Each is a shorted, periodic stack at 0 K, relaxed in r²SCAN+rVV10 in VASP from one domain, with interfaces that the learned potential PET-MAD proposed. The other methods are single points on that structure. The electrodes are strained onto the film, by amounts and in cells that can differ between members. An alloy is one ordered arrangement. A stack with an electrode of pure Fe, Co or Ni has collinear spin, and any other has no spin, even if it's magnetic. A barrier is the distance from the Fermi level to the film's band edge, extrapolated to its outermost cations along the straight line of the electrostatic potential at its middle's atoms, whose slope is the field. In a polar (001) fluorite that line is fitted with a tail from each face, which falls to 31% a plane, so its field is the one that the middle would have without the faces' distortions. A cubic electrode on a perovskite starts from one registry in both polarities, and otherwise each polarity has its own lowest interfaces. A change in their bonding can outweigh the imperfect screening, and reverse the sign. The barriers' changes on switching also miss our mark. Eight are a mean of 0.7 eV (130%) from measured ones, which is worse than guessing no change. SrRuO₃'s screening length on BaTiO₃ is 2.1 and 3.4 times two measured ones. An electrode twice as thick moved two stacks' changes by 0.05 eV (14 and 10%). Faces of nearly the same energy can have very different barriers, and the search can miss a lower one. Between HfO₂, Hf₀.₅Zr₀.₅O₂ and ZrO₂ on one electrode, beyond the usual shift between those films, 30% of the barriers differed by over 0.25 eV (14% of their mean), and the worst by 2.5 eV, which can reverse the change on switching. So such a difference may come from the face that was found, and not from the film or electrode."]}, {"quantity": "the top electrode's effective screening length, in Å", "methods_and_checks": ["Each is a shorted, periodic stack at 0 K, relaxed in r²SCAN+rVV10 in VASP from one domain, with interfaces that the learned potential PET-MAD proposed. The other methods are single points on that structure. The electrodes are strained onto the film, by amounts and in cells that can differ between members. An alloy is one ordered arrangement. A stack with an electrode of pure Fe, Co or Ni has collinear spin, and any other has no spin, even if it's magnetic. A barrier is the distance from the Fermi level to the film's band edge, extrapolated to its outermost cations along the straight line of the electrostatic potential at its middle's atoms, whose slope is the field. In a polar (001) fluorite that line is fitted with a tail from each face, which falls to 31% a plane, so its field is the one that the middle would have without the faces' distortions. The effective screening length is ε₀ times the barrier's change on switching, over the displacement field's. A cubic electrode on a perovskite starts from one registry in both polarities, and otherwise each polarity has its own lowest interfaces. A change in their bonding can outweigh the imperfect screening, and reverse the sign. The barriers' changes on switching also miss our mark. Eight are a mean of 0.7 eV (130%) from measured ones, which is worse than guessing no change. SrRuO₃'s screening length on BaTiO₃ is 2.1 and 3.4 times two measured ones. An electrode twice as thick moved two stacks' changes by 0.05 eV (14 and 10%). Faces of nearly the same energy can have very different barriers, and the search can miss a lower one. Between HfO₂, Hf₀.₅Zr₀.₅O₂ and ZrO₂ on one electrode, beyond the usual shift between those films, 30% of the barriers differed by over 0.25 eV (14% of their mean), and the worst by 2.5 eV, which can reverse the change on switching. So such a difference may come from the face that was found, and not from the film or electrode."]}, {"quantity": "the field along the polarisation, in MV/cm", "methods_and_checks": ["Each is a shorted, periodic stack at 0 K, relaxed in r²SCAN+rVV10 in VASP from one domain, with interfaces that the learned potential PET-MAD proposed. The other methods are single points on that structure. The electrodes are strained onto the film, by amounts and in cells that can differ between members. An alloy is one ordered arrangement. A stack with an electrode of pure Fe, Co or Ni has collinear spin, and any other has no spin, even if it's magnetic. A barrier is the distance from the Fermi level to the film's band edge, extrapolated to its outermost cations along the straight line of the electrostatic potential at its middle's atoms, whose slope is the field. In a polar (001) fluorite that line is fitted with a tail from each face, which falls to 31% a plane, so its field is the one that the middle would have without the faces' distortions. A cubic electrode on a perovskite starts from one registry in both polarities, and otherwise each polarity has its own lowest interfaces. A change in their bonding can outweigh the imperfect screening, and reverse the sign. The barriers' changes on switching also miss our mark. Eight are a mean of 0.7 eV (130%) from measured ones, which is worse than guessing no change. SrRuO₃'s screening length on BaTiO₃ is 2.1 and 3.4 times two measured ones. An electrode twice as thick moved two stacks' changes by 0.05 eV (14 and 10%). Faces of nearly the same energy can have very different barriers, and the search can miss a lower one. Between HfO₂, Hf₀.₅Zr₀.₅O₂ and ZrO₂ on one electrode, beyond the usual shift between those films, 30% of the barriers differed by over 0.25 eV (14% of their mean), and the worst by 2.5 eV, which can reverse the change on switching. So such a difference may come from the face that was found, and not from the film or electrode."]}]}